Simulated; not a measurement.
{"formula": "Mg3InBi", "space_group": "P-1", "property": "Bader charges", "method": {"name": "r²SCAN+rVV10, with Bader's analysis of the density", "program": "our DFT code", "known_error": "In our tests on over 100 crystals, our DFT code's and VASP's mean charges of an element differed by 0.01 e in the median, and by about 0.3 e at most, in perchlorates, where our DFT code's match a calculation with all the electrons."}, "notes": ["Sites are numbered by element in the order of the structure's list, and are given only where an element's atoms differ by 0.05 e or more.", "A Bader charge is not an oxidation state: in a salt it's usually smaller, and in an alloy it also counts how the atoms share the space.", "Our own script averages the atoms' charges, and gives any maximum of the density on a bond between two like atoms of a non-metal or metalloid to those atoms.", "Electrons between the atoms, as in an electride, count as an atom's unless the density has a maximum there.", "The values leave out spin–orbit coupling."], "structure": {"cell": {"a": 5.499, "b": 6.376, "c": 7.499, "alpha": 103.36, "beta": 99.51, "gamma": 104.59}, "sites": [["Mg", "2i", 0.0301, 0.2553, 0.0124], ["Mg", "2i", 0.231, 0.6443, 0.4091], ["Mg", "2i", 0.4207, 0.07, 0.7986], ["In", "2i", 0.1626, 0.0957, 0.3711], ["Bi", "2i", 0.3575, 0.561, 0.7857]], "relaxed_in": "r²SCAN+rVV10", "starting_structure": "a calculated one from the Alexandria database"}, "values": {"mean_charges_e": {"Mg": 1.33, "In": -1.87, "Bi": -2.11}, "charges_of_unlike_sites_e": {"Mg1": 1.3, "Mg2": 1.35, "Mg3": 1.33}, "mean_basin_volumes_Å3": {"Mg": 9.5, "In": 43.0, "Bi": 48.7}}, "ground_state": {"method": "r²SCAN+rVV10", "program": "our DFT code", "energy_above_hull_meV_per_atom": 118, "magnetic_order": "none"}, "run_times": {"this_property": ["Our DFT code, r²SCAN+rVV10 single point with Bader charges (10 atoms, 378 k-points): 30 s on 16 vCPUs (Intel Xeon)."]}}